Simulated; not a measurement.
{"material": "amorphous SiO₂/largely crystalline HfO₂ with an oxide layer of 50% Mo and 50% Ta", "family": "dipole layers between amorphous silica and largely crystalline hafnia", "design": {"dopant": "Mo", "codopant": "Ta", "share": 50}, "added_cations_1e14_per_cm2": {"Mo": 3.63, "Ta": 3.63}, "method": "Learned potentials made this structure. NEP89 quenched the two films, and PET-MAD relaxed them, and then, with every mass set to 25 u, melted the middle of the stack at 5000 K, held it at 3200 K for 4.5 ps, cooled it to 1400 K in 9 ps and then to 100 K, and relaxed it. r²SCAN at 500 eV (PAW, Γ point, dipole correction) then relaxed it for up to 12 steps, towards 0.12 eV/Å. Atoms tagged 0 stayed where the potentials put them, and those tagged 2 moved as one body. The undoped stacks' and crystalline oxides' values were calculated beforehand in the DFT code, with the same PAW files. A threshold shift is the vacuum step of a blank, which is the same stack with a layer of HfO₂, less this stack's.", "check_against_measurements": "This method missed its check: for six elements, differences between mean shifts were 0.32 V off, where 0.25 was allowed and predicting no change gives 0.44. That supports a large change's direction, and not its size. The other quantities are unchecked. No measured shift was compared for Mo.", "limits": "There is no silicon channel, gate metal or fixed charge, and the layer was put at the interface by hand. The potentials have no explicit long-range electrostatics. PET-MAD's energies favour large dipoles more than r²SCAN's do, so it probably exaggerates differences between layers. The slab's free faces can set its gap. The melt's height is fixed by an assumed volume for each oxide, which the added thickness mostly repeats.", "note": "This is one small glass. Its step scatters from glass to glass by 0.6 to 1.2 V, depending on the layer, so only the mean of many is a prediction. A state's shares are as the DFT code divides it among the atoms, and another division would give other shares.", "zero_of_the_shifts": "The blank only adds HfO₂ to HfO₂, which should shift nothing, yet its vacuum step lies 0.26 ± 0.05 V from that of the stack with no layer, for an unknown cause. So the zero of these shifts is unsure by about that much, and those from the blank were mostly more negative than the measured ones.", "threshold_shift_of_all_cells_V": {"mean": -0.344, "standard_error": 0.074, "cells": 125, "mean_from_the_stack_with_no_layer": -0.078}, "r2SCAN": {"vacuum_step_hafnia_less_silica_eV": -1.653, "slab_gap_eV": 2.754, "highest_filled_state_shares": {"Si": 0.0, "O": 0.95, "Hf": 0.05, "Mo": 0.0, "Ta": 0.01}, "lowest_empty_state_shares": {"Si": 0.01, "O": 0.38, "Hf": 0.03, "Mo": 0.52, "Ta": 0.05}, "threshold_shift_V": 0.173, "largest_force_left_eV_per_angstrom": 0.114, "dopants": {"Mo": {"effective_coordination_number": 3.95, "oxygen_bond_angstrom": 1.775, "share_of_its_oxygens_on_Si": 0.24, "share_of_its_oxygens_on_Hf": 0.24}, "Ta": {"effective_coordination_number": 5.12, "oxygen_bond_angstrom": 1.938, "share_of_its_oxygens_on_Si": 0.05, "share_of_its_oxygens_on_Hf": 0.73}}, "Si_O_Si_bridges": 44, "oxygens_on_one_Si": 8, "O_O_bonds": 0}, "structure_from_the_learned_potentials": {"cell_angstrom": [10.5, 10.5, 30.0], "elements": "Si O Si O O O O O O Si O O Si O O O Si O O O Si O O O Si O O O O O Si O Si Si Si Si Si Si O O O O O Si Si O O O Si O O Si O Si Si O O Si O Si O O O O Si O O O O O Si O O Hf O O O O O O O O Hf Hf O Hf O O Hf O O O O O O O O O Hf Hf Hf Hf Hf Hf Hf O Hf O O O O O Hf Hf Hf Hf O O O Hf O O O Hf O O O Hf O O O O O Hf Hf O O O O Hf O Hf O O O O O Mo O O O Ta O O Ta Ta O O O O O O Mo O O O O O Ta Mo Mo O O O", "tags": "001010011000010001111111000001010000111000110110110101100110010001101110211221221112112121212112221212111221111211212211222211222212122112121221111111111111111111111111111111", "positions_angstrom": [[4.132, 8.754, 5.778], [2.688, 8.373, 5.076], [8.946, 10.337, 12.064], [7.721, 10.191, 6.14], [8.342, 8.896, 11.737], [3.812, 10.216, 6.386], [1.936, 1.716, 5.897], [1.973, 0.244, 12.352], [7.292, 8.153, 14.135], [5.612, 3.394, 6.49], [0.353, 2.418, 7.987], [10.269, 0.332, 6.493], [8.254, 7.881, 8.314], [9.132, 2.828, 10.157], [8.756, 3.938, 7.749], [3.432, 5.638, 8.197], [9.342, 2.672, 8.58], [1.611, 1.939, 10.36], [2.057, 7.587, 11.871], [6.425, 2.606, 10.388], [3.578, 7.9, 11.389], [5.766, 5.125, 10.184], [4.061, 1.091, 13.596], [1.432, 6.17, 9.842], [0.407, 1.832, 6.448], [3.043, 1.366, 8.166], [9.001, 9.326, 8.297], [4.945, 4.82, 6.067], [0.233, 7.231, 5.398], [10.221, 0.181, 11.103], [9.237, 6.753, 5.836], [3.44, 7.887, 9.745], [8.638, 3.799, 6.122], [2.546, 6.866, 8.821], [3.883, 5.871, 6.642], [1.753, 7.31, 5.924], [1.004, 6.457, 11.396], [4.273, 1.963, 14.974], [3.866, 3.272, 9.869], [9.83, 2.774, 5.621], [2.514, 5.866, 5.746], [5.71, 3.415, 8.094], [7.983, 3.605, 12.277], [0.89, 1.193, 11.604], [7.04, 8.724, 5.92], [5.636, 4.52, 12.761], [3.946, 0.908, 10.789], [8.46, 1.379, 8.102], [5.427, 3.641, 9.648], [7.853, 0.995, 11.732], [4.424, 7.41, 6.666], [8.414, 7.354, 11.303], [5.634, 8.903, 5.116], [5.842, 5.731, 11.695], [7.851, 2.486, 11.114], [9.16, 6.843, 7.459], [8.917, 5.226, 5.409], [3.109, 1.849, 9.735], [8.005, 7.284, 9.746], [3.354, 1.25, 6.598], [6.888, 8.104, 7.442], [9.938, 6.83, 11.507], [7.098, 3.296, 5.825], [4.581, 2.198, 6.086], [8.854, 0.055, 7.252], [2.259, 5.599, 15.441], [3.221, 3.054, 15.53], [1.863, 7.658, 7.543], [7.279, 6.436, 11.983], [4.62, 6.768, 11.851], [3.578, 0.276, 12.246], [8.114, 7.74, 5.174], [9.102, 1.506, 24.869], [4.556, 10.33, 20.882], [7.859, 4.762, 21.32], [6.293, 1.504, 24.919], [9.103, 5.009, 24.867], [7.93, 8.404, 21.291], [1.363, 3.255, 23.108], [3.858, 8.505, 24.87], [6.649, 3.854, 18.781], [2.623, 8.846, 21.211], [1.363, 10.158, 20.344], [10.397, 10.253, 24.496], [7.427, 5.126, 14.676], [6.621, 3.351, 20.662], [3.853, 1.511, 24.865], [5.68, 2.745, 14.778], [7.73, 1.506, 23.396], [5.093, 1.888, 20.78], [3.894, 6.754, 22.91], [7.963, 9.938, 16.208], [9.109, 8.507, 24.87], [10.391, 1.044, 20.827], [0.684, 10.292, 18.381], [3.85, 5.009, 24.871], [6.292, 5.004, 24.921], [3.888, 3.262, 22.91], [9.947, 3.079, 20.922], [5.147, 6.756, 24.496], [6.717, 8.303, 19.552], [2.482, 5.007, 23.394], [10.035, 1.645, 14.45], [9.472, 6.976, 20.688], [9.836, 3.557, 17.305], [6.613, 3.256, 23.107], [10.4, 6.756, 24.492], [10.275, 8.703, 16.383], [5.193, 5.06, 16.84], [7.963, 1.79, 21.276], [0.501, 6.882, 19.326], [9.139, 3.254, 22.913], [3.414, 3.085, 20.599], [3.328, 4.402, 17.057], [7.73, 5.006, 23.396], [4.225, 6.404, 20.6], [9.142, 10.254, 22.912], [1.043, 5.006, 24.918], [5.859, 9.232, 17.939], [8.655, 10.359, 20.84], [1.043, 1.505, 24.923], [6.299, 8.507, 24.922], [6.616, 10.255, 23.104], [5.142, 3.256, 24.494], [8.433, 4.828, 17.067], [2.653, 1.205, 21.217], [6.618, 6.757, 23.11], [5.15, 10.254, 24.494], [1.366, 10.256, 23.108], [3.893, 10.252, 22.913], [10.302, 8.946, 20.786], [9.143, 6.757, 22.91], [8.272, 2.529, 14.566], [2.485, 8.507, 23.396], [2.479, 1.506, 23.397], [3.558, 3.261, 18.619], [2.605, 5.141, 21.22], [1.369, 6.758, 23.102], [7.066, 7.147, 16.703], [10.393, 3.254, 24.496], [10.41, 5.136, 20.952], [7.734, 8.506, 23.397], [1.049, 8.504, 24.919], [2.746, 8.85, 16.78], [5.01, 4.577, 20.886], [1.334, 3.275, 20.141], [0.328, 2.215, 12.731], [6.995, 3.722, 13.897], [4.425, 0.966, 16.286], [8.154, 6.821, 19.204], [0.235, 3.615, 15.184], [4.285, 9.906, 17.283], [1.099, 4.494, 17.755], [5.686, 6.528, 19.119], [9.58, 10.26, 17.402], [1.375, 5.27, 19.559], [6.521, 10.254, 20.332], [5.098, 8.262, 20.8], [3.082, 5.983, 18.905], [9.392, 10.474, 13.614], [8.52, 9.812, 18.848], [9.261, 3.08, 19.095], [1.362, 9.159, 15.624], [1.198, 5.256, 12.555], [4.101, 9.248, 12.125], [1.611, 8.271, 14.24], [1.168, 0.384, 15.253], [10.205, 6.277, 14.712], [6.756, 5.463, 17.831], [6.832, 8.591, 15.682], [0.904, 5.156, 14.409], [3.602, 10.321, 19.025], [9.69, 1.552, 16.692], [5.081, 9.023, 15.548]]}, "structure_after_r2SCAN": {"cell_angstrom": [10.5, 10.5, 30.0], "elements": "Si O Si O O O O O O Si O O Si O O O Si O O O Si O O O Si O O O O O Si O Si Si Si Si Si Si O O O O O Si Si O O O Si O O Si O Si Si O O Si O Si O O O O Si O O O O O Si O O Hf O O O O O O O O Hf Hf O Hf O O Hf O O O O O O O O O Hf Hf Hf Hf Hf Hf Hf O Hf O O O O O Hf Hf Hf Hf O O O Hf O O O Hf O O O Hf O O O O O Hf Hf O O O O Hf O Hf O O O O O Mo O O O Ta O O Ta Ta O O O O O O Mo O O O O O Ta Mo Mo O O O", "tags": "001010011000010001111111000001010000111000110110110101100110010001101110211221221112112121212112221212111221111211212211222211222212122112121221111111111111111111111111111111", "positions_angstrom": [[4.132, 8.754, 5.778], [2.688, 8.373, 5.076], [8.928, 10.307, 12.0], [7.721, 10.191, 6.14], [8.317, 8.871, 11.679], [3.812, 10.216, 6.386], [1.936, 1.716, 5.897], [1.959, 0.197, 12.312], [7.278, 8.088, 14.066], [5.612, 3.394, 6.49], [0.353, 2.418, 7.987], [10.269, 0.332, 6.493], [8.254, 7.881, 8.314], [9.138, 2.825, 10.155], [8.756, 3.938, 7.749], [3.432, 5.638, 8.197], [9.342, 2.672, 8.58], [1.608, 1.923, 10.352], [2.041, 7.568, 11.861], [6.429, 2.614, 10.381], [3.568, 7.867, 11.396], [5.742, 5.125, 10.18], [4.048, 1.076, 13.542], [1.419, 6.169, 9.824], [0.407, 1.832, 6.448], [3.043, 1.366, 8.166], [9.001, 9.326, 8.297], [4.945, 4.82, 6.067], [0.233, 7.231, 5.398], [10.211, 0.153, 11.051], [9.237, 6.753, 5.836], [3.447, 7.866, 9.753], [8.638, 3.799, 6.122], [2.546, 6.866, 8.821], [3.883, 5.871, 6.642], [1.753, 7.31, 5.924], [0.995, 6.432, 11.381], [4.254, 1.934, 14.924], [3.867, 3.256, 9.884], [9.83, 2.774, 5.621], [2.514, 5.866, 5.746], [5.71, 3.415, 8.094], [7.998, 3.56, 12.288], [0.879, 1.155, 11.573], [7.04, 8.724, 5.92], [5.642, 4.475, 12.75], [3.936, 0.862, 10.749], [8.46, 1.379, 8.102], [5.421, 3.639, 9.645], [7.841, 0.969, 11.678], [4.424, 7.41, 6.666], [8.402, 7.318, 11.286], [5.634, 8.903, 5.116], [5.823, 5.701, 11.701], [7.853, 2.475, 11.1], [9.16, 6.843, 7.459], [8.917, 5.226, 5.409], [3.104, 1.839, 9.729], [8.014, 7.241, 9.728], [3.354, 1.25, 6.598], [6.888, 8.104, 7.442], [9.928, 6.8, 11.507], [7.098, 3.296, 5.825], [4.581, 2.198, 6.086], [8.854, 0.055, 7.252], [2.194, 5.564, 15.413], [3.189, 3.02, 15.454], [1.863, 7.658, 7.543], [7.263, 6.407, 11.967], [4.592, 6.727, 11.882], [3.566, 0.244, 12.209], [8.114, 7.74, 5.174], [8.968, 1.356, 24.766], [4.453, 10.219, 20.788], [7.743, 4.628, 21.22], [6.159, 1.354, 24.816], [8.969, 4.859, 24.763], [7.794, 8.249, 21.179], [1.229, 3.105, 23.004], [3.725, 8.355, 24.767], [6.557, 3.756, 18.686], [2.482, 8.664, 21.112], [1.235, 9.993, 20.266], [10.264, 10.103, 24.392], [7.4, 5.093, 14.669], [6.498, 3.224, 20.554], [3.72, 1.361, 24.762], [5.674, 2.698, 14.77], [7.597, 1.356, 23.293], [4.979, 1.762, 20.686], [3.76, 6.604, 22.807], [7.92, 9.854, 16.114], [8.975, 8.357, 24.766], [10.268, 0.893, 20.727], [0.624, 10.12, 18.296], [3.716, 4.859, 24.767], [6.158, 4.854, 24.817], [3.754, 3.112, 22.807], [9.841, 2.933, 20.831], [5.014, 6.605, 24.392], [6.575, 8.174, 19.456], [2.348, 4.856, 23.291], [10.027, 1.552, 14.422], [9.321, 6.8, 20.588], [9.743, 3.444, 17.205], [6.48, 3.106, 23.003], [10.266, 6.605, 24.388], [10.204, 8.579, 16.313], [5.109, 5.001, 16.774], [7.844, 1.655, 21.167], [0.291, 6.696, 19.183], [9.006, 3.104, 22.809], [3.293, 2.957, 20.501], [3.253, 4.357, 16.998], [7.596, 4.856, 23.292], [4.096, 6.29, 20.509], [9.008, 10.104, 22.808], [0.91, 4.856, 24.814], [5.817, 9.145, 17.815], [8.531, 10.215, 20.736], [0.909, 1.354, 24.82], [6.166, 8.357, 24.818], [6.483, 10.104, 23.0], [5.009, 3.106, 24.39], [8.366, 4.742, 17.005], [2.543, 1.05, 21.114], [6.484, 6.607, 23.006], [5.016, 10.104, 24.391], [1.233, 10.106, 23.004], [3.759, 10.102, 22.809], [10.171, 8.776, 20.69], [9.009, 6.607, 22.806], [8.297, 2.512, 14.592], [2.352, 8.357, 23.292], [2.345, 1.356, 23.293], [3.482, 3.192, 18.541], [2.486, 5.005, 21.119], [1.235, 6.607, 22.998], [6.963, 7.069, 16.624], [10.26, 3.104, 24.393], [10.311, 4.995, 20.898], [7.601, 8.356, 23.294], [0.916, 8.354, 24.815], [2.728, 8.722, 16.716], [4.893, 4.452, 20.792], [1.226, 3.136, 20.049], [0.304, 2.157, 12.71], [6.999, 3.675, 13.898], [4.366, 0.915, 16.217], [7.982, 6.642, 19.111], [0.246, 3.521, 15.136], [4.238, 9.83, 17.177], [1.007, 4.35, 17.681], [5.536, 6.418, 19.031], [9.502, 10.124, 17.327], [1.248, 5.136, 19.472], [6.415, 10.127, 20.227], [4.972, 8.15, 20.72], [2.932, 5.906, 18.819], [9.356, 10.432, 13.555], [8.434, 9.655, 18.754], [9.177, 2.981, 19.002], [1.311, 9.039, 15.6], [1.218, 5.208, 12.504], [4.094, 9.218, 12.122], [1.544, 8.155, 14.21], [1.151, 0.262, 15.208], [10.151, 6.164, 14.621], [6.69, 5.377, 17.764], [6.768, 8.517, 15.598], [0.88, 5.069, 14.35], [3.554, 10.196, 18.929], [9.66, 1.421, 16.648], [5.028, 8.984, 15.427]]}, "run_times": ["melt and quench of 2 cells with the learned potential PET-MAD, 64 runs (174 atoms): 3,138 to 5,772 s each on 4 vCPUs (AMD EPYC, Intel Xeon).", "r²SCAN relaxation, 128 runs (174 atoms): 139 to 947 s each on 16 vCPUs (AMD EPYC, Intel Xeon).", "HSE06 single point, 4 runs (174 atoms): 534 to 1,585 s each on 16 vCPUs (AMD EPYC, Intel Xeon)."]}